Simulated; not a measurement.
{"formula": "CsCoAsCl6", "space_group": "C2", "property": "relaxed structure and formation energy", "method": {"name": "r²SCAN+U+rVV10 (U = 2.3 eV on Co)", "program": "dft", "known_error": "On oxides and halides with a U in our tests, it missed measured formation enthalpies by 0.03 eV per atom and volumes by 2% on average. Its competing phases and elements may have used any of our builds. Put on one zero, their energies agreed within 0.13 meV per atom in nine of ten, but about one magnetic run in fifty ended in another state."}, "notes": ["A learned potential took the relaxation's first steps, and DFT finished it. No distortion of lower symmetry was looked for, except any that an order of spins or orbitals brings, so the crystal may be unstable against one.", "The hull is built from a list of measured and predicted phases of these elements, in the same method. Most of those were relaxed by a learned potential and then loosely by DFT, which in a few left the potential's cell as it was.", "The energies of the metals with a U, and of O₂, F₂ and Cl₂, each have a shift that is fitted to measured formation enthalpies.", "A label such as Cl1 counts that element's sites, in the structure's order.", "The crystal's structure is within 0.1 Å of space group P312.", "The formation energy is relative to bcc Cs, Co's fitted energy, grey As and Cl₂'s fitted energy.", "Our list of phases has no other structure of this formula, so none was compared.", "In our tests on five chlorides and bromides, the gap in r²SCAN with a U was up to 1.5 eV too narrow.", "r²SCAN+U+rVV10 can choose the wrong magnetic order, or give one to a crystal that really has none.", "With a U, an order of the d orbitals can distort a crystal far more than it really does."], "caution": "Some of these results are doubtful; see the notes after them.", "structure": {"cell": {"a": 6.365, "b": 11.077, "c": 7.816, "beta": 90.04}, "sites": [["Cs", "2a", 0, 0, 0], ["Co", "2b", 0, 0.6671, 0.5], ["As", "2b", 0, 0.334, 0.5], ["Cl", "4c", 0.1287, 0.5033, 0.6833], ["Cl", "4c", 0.177, 0.8161, 0.6805], ["Cl", "4c", 0.1869, 0.1819, 0.6817]], "relaxed_in": "r²SCAN+U+rVV10 (U = 2.3 eV on Co)", "before_relaxation": {"source": "a calculated one from the Alexandria database", "space_group": "P312", "cell": {"a": 6.519, "c": 7.86}, "sites": [["Cs", "1a", 0, 0, 0], ["Co", "1d", "1/3", "2/3", 0.5], ["As", "1f", "2/3", "1/3", 0.5], ["Cl", "6l", 0.0085, 0.3812, 0.6804]]}}, "values": {"formation_energy_eV_per_atom": -1.186, "energy_above_hull_meV_per_atom": 85, "band_gap_eV": 2.83, "gap_is_direct": true, "least_direct_gap_eV": 2.83, "density_g_per_cm3": 2.89, "volume_Å3_per_atom": 30.61, "magnetic_order": "ferromagnetic", "kind_of_order_is_decided_in_this_method": false, "net_moment_μB_per_formula_unit": 3.0, "dimensions_of_bonding": 3, "is_polar": false, "nearest_neighbours_Å": {"Co–Cl": 2.45, "As–Cl": 2.5, "Cs–Cl": 3.41}, "neighbours": {"Cs": "6 Cl (2 at 3.41 and 4 at 3.42 Å)", "Co": "6 Cl at 2.45 Å [CoCl₆ octahedron, angles 85 to 97°]", "As": "6 Cl at 2.50 Å [AsCl₆ octahedron, angles 83 to 97°]", "Cl1": "1 Co at 2.45 Å, 1 As at 2.50 Å (Co–Cl–As 96°) and 1 Cs at 3.42 Å", "Cl2": "1 Co at 2.45 Å, 1 As at 2.50 Å (Co–Cl–As 96°) and 1 Cs at 3.41 Å", "Cl3": "1 Co at 2.45 Å, 1 As at 2.50 Å (Co–Cl–As 96°) and 1 Cs at 3.42 Å"}, "lowest_mixture_of_other_formulas": [{"formula": "Cs3As2Cl9", "space_group": "P-3m1", "share_of_atoms": 0.518, "formation_energy_eV_per_atom": -1.535, "structure_is_from": "the Materials Project"}, {"formula": "CoCl2", "space_group": "R-3m", "share_of_atoms": 0.333, "formation_energy_eV_per_atom": -1.06, "structure_is_from": "the Materials Project"}, {"formula": "AsCl3", "space_group": "P2_12_12_1", "share_of_atoms": 0.148, "formation_energy_eV_per_atom": -0.821, "structure_is_from": "the Materials Project"}], "energy_above_that_mixture_meV_per_atom": 85}, "notes_on_the_results": {"notes": ["Another state ties with parallel spins, which are shown by convention.", "The lowest orders that were compared lie within 1 meV per magnetic atom of each other, so in this method the crystal would order only below about 10 K, if at all, unless other pairs of spins couple more strongly.", "The crystal's relaxation began in space group P312 with 9 atoms in the primitive cell, and didn't keep that symmetry.", "Through its 6 Cl, Co shares edges with 3 As. Through its 6 Cl, As shares edges with 3 Co. That count leaves out Cs.", "The magnetic order is undecided, since the lowest states are too close to rank with confidence.", "Occupations of the d shells' natural orbitals, out of 1 for each spin, with U = 2.3 eV on Co: Co, majority 1.00 × 5 and minority 0.99 × 2, 0.13 × 2, 0.04.", "The electrons with a U may settle in several states, and this is the lowest that a search found in this cell. The orbitals with a U have less symmetry than the starting structure, and the atoms were free to follow.", "The band gap is direct, at a point near k = (0.19, 0, −0.46). Both edges of the gap belong to the minority spin. The conduction bands are as low at Γ, to within 0.01 eV. Here k is in the reciprocal axes of the conventional cell."]}, "run_times": {"relaxation_and_ground_state": ["The learned potential PET-OMat, first guess at the structure, which DFT may not use (9 atoms): 9 s on 4 vCPUs (Intel Xeon).", "r²SCAN+U+rVV10 single point (9 atoms, 48 k-points, spin-polarised): 58 s on 4 vCPUs (Intel Xeon).", "r²SCAN+U+rVV10 search for the lowest filling of the orbitals, 3 runs (9 atoms, 12 k-points, spin-polarised, light settings): 68 s to 10 min each on 4 vCPUs (Intel Xeon), summing to 16 min.", "r²SCAN+U+rVV10 single point, 15 runs (9 atoms): from 19 s (36 k-points, light settings) to 79 s (45 k-points, spin-polarised) on 4 vCPUs (Intel Xeon), summing to 9.2 min.", "r²SCAN+U+rVV10 single point, 5 runs (18 atoms, spin-polarised, light settings): from 16 s to 20 s (both of those: 18 k-points) on 16 vCPUs (Intel Xeon), summing to 90 s.", "r²SCAN+U+rVV10 relaxation, 6 runs (spin-polarised): from 24 s (9 atoms, 36 k-points, 5 steps) to 2.0 min (18 atoms, 90 k-points, 2 steps) on 16 vCPUs (Intel Xeon), summing to 4.9 min.", "r²SCAN+U+rVV10 single point with band energies, 2 runs (9 atoms, 180 k-points, spin-polarised): 30 s (bands at 23 k-points) and 38 s (bands at 67 k-points) on 16 vCPUs (Intel Xeon).", "Together these used 3.8 vCPU-hours."]}}